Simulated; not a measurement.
{"series": "on several surfaces: Pt(MeCp)Me₃ dissociates at its bond to Me", "what_changes": "the surface", "about": "These values are gathered from the members' own records, and the series may have further members that aren't given here. A pair of members is compared in the methods that have both. The methods disagree on it if two put it in opposite orders, each by more than any stated margin, and it's otherwise too close to tell if one is within that margin. Signs are counted likewise. A percentage is null where the mean size is within the margin. Agreement between methods doesn't show that they're right.", "quantities": [{"quantity": "the barrier from the lowest earlier minimum on the surface to the saddle, in eV", "methods_and_checks": [{"for": ["Ir(111), with a quarter layer of O in fcc hollows (2×2)", "Pt(111), with a quarter layer of O in fcc hollows (2×2)", "Ru(0001), with a quarter layer of O in hcp hollows (2×2)", "bare Al(111)", "bare Cu(111)", "bare Ir(111)", "bare Mo(110)", "bare Pt(111)", "bare Rh(111)", "bare Ru(0001)", "bare Ta(110)", "bare W(110)"], "about": "Plane-wave PAW DFT on slabs in the DFT code, with no zero-point terms. A learned potential proposed the structures, r²SCAN+rVV10 converged them, and any other method is a single point on those. This sort of step missed our check against measurements. Against 10 barriers from the gas to the dissociation of H₂, CH₄ and NH₃ on elemental metals, derived from experiments, r²SCAN+rVV10 was off by 0.34 eV on average (55% of their mean size), and too low in 9. Of 24 differences over 0.3 eV between those cases, r²SCAN+rVV10 had the right sign in 24, and was off by 0.26 eV (35%) on average. Most of the references are for a rigid face, where ours relaxes. That of H₂ on Ru is on the way in from the gas, where ours is a later saddle. No precursor was checked. RPBE has no dispersion term, so can put a state that dispersion binds, as it does a large adsorbed molecule, far too high. The methods' agreement is therefore also counted without it."}, {"for": ["bare Co(0001)"], "about": "Plane-wave PAW DFT on slabs in the DFT code, with no zero-point terms. A learned potential proposed the structures, r²SCAN+rVV10 converged them, and any other method is a single point on those. This sort of step missed our check against measurements. Against 10 barriers from the gas to the dissociation of H₂, CH₄ and NH₃ on elemental metals, derived from experiments, r²SCAN+rVV10 was off by 0.34 eV on average (55% of their mean size), and too low in 9. Of 24 differences over 0.3 eV between those cases, r²SCAN+rVV10 had the right sign in 24, and was off by 0.26 eV (35%) on average. Most of the references are for a rigid face, where ours relaxes. That of H₂ on Ru is on the way in from the gas, where ours is a later saddle. No precursor was checked. The methods' agreement is therefore also counted without them."}], "members": [{"member": "Ir(111), with a quarter layer of O in fcc hollows (2×2)", "note": "No path was found."}, {"member": "Pt(111), with a quarter layer of O in fcc hollows (2×2)", "note": "Its own record lists a doubt. Its saddle is very loose, or another motion's.", "r²SCAN+rVV10": 0.31, "rev-vdW-DF2": 0.28, "RPBE": 0.5}, {"member": "Ru(0001), with a quarter layer of O in hcp hollows (2×2)", "note": "Its own record lists a doubt. Its path starts with a bond already parted, so its barrier may be only a later part's.", "r²SCAN+rVV10": 0.54, "rev-vdW-DF2": 0.61, "RPBE": 1.39}, {"member": "bare Al(111)", "note": "Its own record lists a doubt. Its path starts with a bond already parted, so its barrier may be only a later part's.", "r²SCAN+rVV10": 0.22, "rev-vdW-DF2": 0.21, "RPBE": 0.15}, {"member": "bare Co(0001)", "note": "Its own record lists a doubt.", "r²SCAN+rVV10": 0.57, "rev-vdW-DF2": 0.61, "RPBE": 0.57}, {"member": "bare Cu(111)", "note": "Its own record lists a doubt. Its path starts with a bond already parted, so its barrier may be only a later part's.", "r²SCAN+rVV10": 0.12, "rev-vdW-DF2": 0.14, "RPBE": 0.14}, {"member": "bare Ir(111)", "note": "Its value was withheld."}, {"member": "bare Mo(110)", "note": "Its value was withheld."}, {"member": "bare Pt(111)", "note": "Its value was withheld."}, {"member": "bare Rh(111)", "note": "Its own record lists a doubt.", "r²SCAN+rVV10": 0.62, "rev-vdW-DF2": 0.57, "RPBE": 0.74}, {"member": "bare Ru(0001)", "note": "Its own record lists a doubt.", "r²SCAN+rVV10": 0.9, "rev-vdW-DF2": 0.81, "RPBE": 0.43}, {"member": "bare Ta(110)", "note": "Its value was withheld."}, {"member": "bare W(110)", "note": "Its value was withheld."}], "agreement": {"margin": 0.03, "rev-vdW-DF2 against r²SCAN+rVV10": {"on_each_member's_sign": {"agree": 7, "disagree": 0}, "on_each_pair's_order": {"agree": 18, "disagree": 2, "too_close_to_tell": 1}, "mean_difference": -0.00714, "mean_absolute_difference_as_percent_of_the_mean_size": 9.5, "mean_absolute_difference_in_changes_between_members_as_percent_of_their_mean_size": 20.9}, "RPBE against r²SCAN+rVV10": {"on_each_member's_sign": {"agree": 7, "disagree": 0}, "on_each_pair's_order": {"agree": 14, "disagree": 5, "too_close_to_tell": 2}, "mean_difference": 0.0914, "mean_absolute_difference_as_percent_of_the_mean_size": 52.4, "mean_absolute_difference_in_changes_between_members_as_percent_of_their_mean_size": 135.3}}}, {"quantity": "the largest rise on the whole way from the reactants to the products, any desorption included, in eV", "methods_and_checks": [{"for": ["Ir(111), with a quarter layer of O in fcc hollows (2×2)", "Pt(111), with a quarter layer of O in fcc hollows (2×2)", "Ru(0001), with a quarter layer of O in hcp hollows (2×2)", "bare Al(111)", "bare Cu(111)", "bare Ir(111)", "bare Mo(110)", "bare Pt(111)", "bare Rh(111)", "bare Ru(0001)", "bare Ta(110)", "bare W(110)"], "about": "Plane-wave PAW DFT on slabs in the DFT code, with no zero-point terms. A learned potential proposed the structures, r²SCAN+rVV10 converged them, and any other method is a single point on those. This sort of step missed our check against measurements. Against 10 barriers from the gas to the dissociation of H₂, CH₄ and NH₃ on elemental metals, derived from experiments, r²SCAN+rVV10 was off by 0.34 eV on average (55% of their mean size), and too low in 9. Of 24 differences over 0.3 eV between those cases, r²SCAN+rVV10 had the right sign in 24, and was off by 0.26 eV (35%) on average. Most of the references are for a rigid face, where ours relaxes. That of H₂ on Ru is on the way in from the gas, where ours is a later saddle. No precursor was checked. RPBE has no dispersion term, so can put a state that dispersion binds, as it does a large adsorbed molecule, far too high. The methods' agreement is therefore also counted without it."}, {"for": ["bare Co(0001)"], "about": "Plane-wave PAW DFT on slabs in the DFT code, with no zero-point terms. A learned potential proposed the structures, r²SCAN+rVV10 converged them, and any other method is a single point on those. This sort of step missed our check against measurements. Against 10 barriers from the gas to the dissociation of H₂, CH₄ and NH₃ on elemental metals, derived from experiments, r²SCAN+rVV10 was off by 0.34 eV on average (55% of their mean size), and too low in 9. Of 24 differences over 0.3 eV between those cases, r²SCAN+rVV10 had the right sign in 24, and was off by 0.26 eV (35%) on average. Most of the references are for a rigid face, where ours relaxes. That of H₂ on Ru is on the way in from the gas, where ours is a later saddle. No precursor was checked. The methods' agreement is therefore also counted without them."}], "members": [{"member": "Ir(111), with a quarter layer of O in fcc hollows (2×2)", "note": "No path was found."}, {"member": "Pt(111), with a quarter layer of O in fcc hollows (2×2)", "note": "Its own record lists a doubt. Its saddle is very loose, or another motion's.", "r²SCAN+rVV10": 0.31, "rev-vdW-DF2": 0.28, "RPBE": 1.35}, {"member": "Ru(0001), with a quarter layer of O in hcp hollows (2×2)", "note": "Its own record lists a doubt. Its path starts with a bond already parted, so its barrier may be only a later part's.", "r²SCAN+rVV10": 0.54, "rev-vdW-DF2": 0.61, "RPBE": 1.74}, {"member": "bare Al(111)", "note": "Its own record lists a doubt. Its path starts with a bond already parted, so its barrier may be only a later part's.", "r²SCAN+rVV10": 0.22, "rev-vdW-DF2": 0.21, "RPBE": 0.65}, {"member": "bare Co(0001)", "note": "Its own record lists a doubt.", "r²SCAN+rVV10": 0.57, "rev-vdW-DF2": 0.61, "RPBE": 1.07}, {"member": "bare Cu(111)", "note": "Its own record lists a doubt. Its path starts with a bond already parted, so its barrier may be only a later part's.", "r²SCAN+rVV10": 0.12, "rev-vdW-DF2": 0.14, "RPBE": 2.2}, {"member": "bare Ir(111)", "note": "Its value was withheld."}, {"member": "bare Mo(110)", "note": "Its value was withheld."}, {"member": "bare Pt(111)", "note": "Its value was withheld."}, {"member": "bare Rh(111)", "note": "Its own record lists a doubt.", "r²SCAN+rVV10": 0.62, "rev-vdW-DF2": 0.57, "RPBE": 1.34}, {"member": "bare Ru(0001)", "note": "Its own record lists a doubt.", "r²SCAN+rVV10": 0.9, "rev-vdW-DF2": 0.81, "RPBE": 1.05}, {"member": "bare Ta(110)", "note": "Its value was withheld."}, {"member": "bare W(110)", "note": "Its value was withheld."}], "agreement": {"margin": 0.03, "rev-vdW-DF2 against r²SCAN+rVV10": {"on_each_member's_sign": {"agree": 7, "disagree": 0}, "on_each_pair's_order": {"agree": 18, "disagree": 2, "too_close_to_tell": 1}, "mean_difference": -0.00714, "mean_absolute_difference_as_percent_of_the_mean_size": 9.5, "mean_absolute_difference_in_changes_between_members_as_percent_of_their_mean_size": 20.9}, "RPBE against r²SCAN+rVV10": {"on_each_member's_sign": {"agree": 7, "disagree": 0}, "on_each_pair's_order": {"agree": 7, "disagree": 11, "too_close_to_tell": 3}, "mean_difference": 0.874, "mean_absolute_difference_as_percent_of_the_mean_size": 186.6, "mean_absolute_difference_in_changes_between_members_as_percent_of_their_mean_size": 231.5}}}, {"quantity": "the saddle's energy from the gas, in eV", "methods_and_checks": [{"for": ["Ir(111), with a quarter layer of O in fcc hollows (2×2)", "Pt(111), with a quarter layer of O in fcc hollows (2×2)", "Ru(0001), with a quarter layer of O in hcp hollows (2×2)", "bare Al(111)", "bare Cu(111)", "bare Ir(111)", "bare Mo(110)", "bare Pt(111)", "bare Rh(111)", "bare Ru(0001)", "bare Ta(110)", "bare W(110)"], "about": "Plane-wave PAW DFT on slabs in the DFT code, with no zero-point terms. A learned potential proposed the structures, r²SCAN+rVV10 converged them, and any other method is a single point on those. This sort of step missed our check against measurements. Against 10 barriers from the gas to the dissociation of H₂, CH₄ and NH₃ on elemental metals, derived from experiments, r²SCAN+rVV10 was off by 0.34 eV on average (55% of their mean size), and too low in 9. Of 24 differences over 0.3 eV between those cases, r²SCAN+rVV10 had the right sign in 24, and was off by 0.26 eV (35%) on average. Most of the references are for a rigid face, where ours relaxes. That of H₂ on Ru is on the way in from the gas, where ours is a later saddle. No precursor was checked. RPBE has no dispersion term, so can put a state that dispersion binds, as it does a large adsorbed molecule, far too high. The methods' agreement is therefore also counted without it."}, {"for": ["bare Co(0001)"], "about": "Plane-wave PAW DFT on slabs in the DFT code, with no zero-point terms. A learned potential proposed the structures, r²SCAN+rVV10 converged them, and any other method is a single point on those. This sort of step missed our check against measurements. Against 10 barriers from the gas to the dissociation of H₂, CH₄ and NH₃ on elemental metals, derived from experiments, r²SCAN+rVV10 was off by 0.34 eV on average (55% of their mean size), and too low in 9. Of 24 differences over 0.3 eV between those cases, r²SCAN+rVV10 had the right sign in 24, and was off by 0.26 eV (35%) on average. Most of the references are for a rigid face, where ours relaxes. That of H₂ on Ru is on the way in from the gas, where ours is a later saddle. No precursor was checked. The methods' agreement is therefore also counted without them."}], "members": [{"member": "Ir(111), with a quarter layer of O in fcc hollows (2×2)", "note": "No path was found."}, {"member": "Pt(111), with a quarter layer of O in fcc hollows (2×2)", "note": "Its own record lists a doubt. Its saddle is very loose, or another motion's.", "r²SCAN+rVV10": -0.9, "rev-vdW-DF2": -0.62, "RPBE": 1.0}, {"member": "Ru(0001), with a quarter layer of O in hcp hollows (2×2)", "note": "Its own record lists a doubt. Its path starts with a bond already parted, so its barrier may be only a later part's.", "r²SCAN+rVV10": -0.75, "rev-vdW-DF2": -0.4, "RPBE": 1.74}, {"member": "bare Al(111)", "note": "Its own record lists a doubt. Its path starts with a bond already parted, so its barrier may be only a later part's.", "r²SCAN+rVV10": -0.73, "rev-vdW-DF2": -0.86, "RPBE": 0.65}, {"member": "bare Co(0001)", "note": "Its own record lists a doubt.", "r²SCAN+rVV10": -0.57, "rev-vdW-DF2": -0.35, "RPBE": 1.07}, {"member": "bare Cu(111)", "note": "Its own record lists a doubt. Its path starts with a bond already parted, so its barrier may be only a later part's.", "r²SCAN+rVV10": -0.89, "rev-vdW-DF2": -0.2, "RPBE": 2.2}, {"member": "bare Ir(111)", "note": "Its own record lists a doubt. Its path starts with a bond already parted, so its barrier may be only a later part's.", "r²SCAN+rVV10": -2.05, "rev-vdW-DF2": -1.56, "RPBE": 1.11}, {"member": "bare Mo(110)", "note": "Its own record lists a doubt. Its path starts with a bond already parted, so its barrier may be only a later part's.", "r²SCAN+rVV10": -4.1, "rev-vdW-DF2": -3.64, "RPBE": -0.94}, {"member": "bare Pt(111)", "note": "Its value was withheld."}, {"member": "bare Rh(111)", "note": "Its own record lists a doubt.", "r²SCAN+rVV10": -0.62, "rev-vdW-DF2": -0.32, "RPBE": 1.34}, {"member": "bare Ru(0001)", "note": "Its own record lists a doubt.", "r²SCAN+rVV10": -0.87, "rev-vdW-DF2": -0.57, "RPBE": 1.05}, {"member": "bare Ta(110)", "note": "Its own record lists a doubt.", "r²SCAN+rVV10": -0.85, "rev-vdW-DF2": -0.52, "RPBE": 0.59}, {"member": "bare W(110)", "note": "Its own record says why its value may be off, so it's left out here."}], "agreement": {"margin": 0.03, "rev-vdW-DF2 against r²SCAN+rVV10": {"on_each_member's_sign": {"agree": 10, "disagree": 0}, "on_each_pair's_order": {"agree": 31, "disagree": 8, "too_close_to_tell": 6}, "mean_difference": 0.329, "mean_absolute_difference_as_percent_of_the_mean_size": 28.8, "mean_absolute_difference_in_changes_between_members_as_percent_of_their_mean_size": 24.0}, "RPBE against r²SCAN+rVV10": {"on_each_member's_sign": {"agree": 1, "disagree": 9}, "on_each_pair's_order": {"agree": 23, "disagree": 16, "too_close_to_tell": 6}, "mean_difference": 2.21, "mean_absolute_difference_as_percent_of_the_mean_size": 179.6, "mean_absolute_difference_in_changes_between_members_as_percent_of_their_mean_size": 86.2}}}, {"quantity": "the adsorption energy, in eV", "methods_and_checks": [{"for": ["Ir(111), with a quarter layer of O in fcc hollows (2×2)", "Pt(111), with a quarter layer of O in fcc hollows (2×2)", "Ru(0001), with a quarter layer of O in hcp hollows (2×2)", "bare Al(111)", "bare Cu(111)", "bare Ir(111)", "bare Mo(110)", "bare Pt(111)", "bare Rh(111)", "bare Ru(0001)", "bare Ta(110)", "bare W(110)"], "about": "Plane-wave PAW DFT on slabs in the DFT code, with no zero-point terms. A learned potential proposed the structures, r²SCAN+rVV10 converged them, and any other method is a single point on those. This sort of step missed our check against measurements. Against 10 barriers from the gas to the dissociation of H₂, CH₄ and NH₃ on elemental metals, derived from experiments, r²SCAN+rVV10 was off by 0.34 eV on average (55% of their mean size), and too low in 9. Of 24 differences over 0.3 eV between those cases, r²SCAN+rVV10 had the right sign in 24, and was off by 0.26 eV (35%) on average. Most of the references are for a rigid face, where ours relaxes. That of H₂ on Ru is on the way in from the gas, where ours is a later saddle. No precursor was checked. RPBE has no dispersion term, so can put a state that dispersion binds, as it does a large adsorbed molecule, far too high. The methods' agreement is therefore also counted without it."}, {"for": ["bare Co(0001)"], "about": "Plane-wave PAW DFT on slabs in the DFT code, with no zero-point terms. A learned potential proposed the structures, r²SCAN+rVV10 converged them, and any other method is a single point on those. This sort of step missed our check against measurements. Against 10 barriers from the gas to the dissociation of H₂, CH₄ and NH₃ on elemental metals, derived from experiments, r²SCAN+rVV10 was off by 0.34 eV on average (55% of their mean size), and too low in 9. Of 24 differences over 0.3 eV between those cases, r²SCAN+rVV10 had the right sign in 24, and was off by 0.26 eV (35%) on average. Most of the references are for a rigid face, where ours relaxes. That of H₂ on Ru is on the way in from the gas, where ours is a later saddle. No precursor was checked. The methods' agreement is therefore also counted without them."}], "members": [{"member": "Ir(111), with a quarter layer of O in fcc hollows (2×2)", "note": "Its own record lists a doubt.", "r²SCAN+rVV10": -1.45, "rev-vdW-DF2": -1.2, "RPBE": 0.26}, {"member": "Pt(111), with a quarter layer of O in fcc hollows (2×2)", "note": "Its own record lists a doubt.", "r²SCAN+rVV10": -1.22, "rev-vdW-DF2": -0.79, "RPBE": 1.35}, {"member": "Ru(0001), with a quarter layer of O in hcp hollows (2×2)", "note": "Its own record lists a doubt. Its path starts with a bond already parted, so its barrier may be only a later part's.", "r²SCAN+rVV10": -1.28, "rev-vdW-DF2": -1.01, "RPBE": 0.34}, {"member": "bare Al(111)", "note": "Its own record lists a doubt. Its path starts with a bond already parted, so its barrier may be only a later part's.", "r²SCAN+rVV10": -0.95, "rev-vdW-DF2": -1.07, "RPBE": 0.5}, {"member": "bare Co(0001)", "note": "Its own record lists a doubt.", "r²SCAN+rVV10": -1.14, "rev-vdW-DF2": -0.96, "RPBE": 0.63}, {"member": "bare Cu(111)", "note": "Its own record lists a doubt. Its path starts with a bond already parted, so its barrier may be only a later part's.", "r²SCAN+rVV10": -1.01, "rev-vdW-DF2": -0.35, "RPBE": 2.06}, {"member": "bare Ir(111)", "note": "Its value was withheld."}, {"member": "bare Mo(110)", "note": "Its value was withheld."}, {"member": "bare Pt(111)", "note": "Its value was withheld."}, {"member": "bare Rh(111)", "note": "Its own record lists a doubt.", "r²SCAN+rVV10": -1.23, "rev-vdW-DF2": -0.89, "RPBE": 0.6}, {"member": "bare Ru(0001)", "note": "Its own record lists a doubt.", "r²SCAN+rVV10": -1.77, "rev-vdW-DF2": -1.39, "RPBE": 0.62}, {"member": "bare Ta(110)", "note": "Its value was withheld."}, {"member": "bare W(110)", "note": "Its value was withheld."}], "agreement": {"margin": 0.03, "rev-vdW-DF2 against r²SCAN+rVV10": {"on_each_member's_sign": {"agree": 8, "disagree": 0}, "on_each_pair's_order": {"agree": 20, "disagree": 7, "too_close_to_tell": 1}, "mean_difference": 0.299, "mean_absolute_difference_as_percent_of_the_mean_size": 26.2, "mean_absolute_difference_in_changes_between_members_as_percent_of_their_mean_size": 85.7}, "RPBE against r²SCAN+rVV10": {"on_each_member's_sign": {"agree": 0, "disagree": 8}, "on_each_pair's_order": {"agree": 16, "disagree": 8, "too_close_to_tell": 4}, "mean_difference": 2.05, "mean_absolute_difference_as_percent_of_the_mean_size": 163.3, "mean_absolute_difference_in_changes_between_members_as_percent_of_their_mean_size": 217.3}}}, {"quantity": "the reaction energy, in eV"}]}